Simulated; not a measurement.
{"formula": "GeS2", "space_group": "P4_2/nmc", "property": "relaxed structure and formation energy", "method": {"name": "r²SCAN+rVV10", "program": "dft", "known_error": "On layered crystals in our tests, it missed measured formation enthalpies by 0.08 eV per atom and volumes by 1.9% on average. Its competing phases and elements may have used one too. Put on one zero, their energies agreed within 0.13 meV per atom in nine of ten, but about one magnetic run in fifty ended in another state."}, "notes": ["A learned potential took the relaxation's first steps, and DFT finished it. No distortion of lower symmetry was looked for, except any that an order of spins or orbitals brings, so the crystal may be unstable against one.", "The hull is built from a list of measured and predicted phases of these elements, in the same method. Most of those were relaxed by a learned potential and then loosely by DFT, which in a few left the potential's cell as it was.", "The formation energy is relative to diamond Ge and orthorhombic S₈.", "A real form can lie above another if it is made at high pressure or temperature. DFT can also misrank two forms, as r²SCAN puts rutile above anatase, and hcp Co above bcc.", "The gap in r²SCAN+rVV10 is typically 20 to 30% too narrow, by our tests."], "values": {"formation_energy_eV_per_atom": -0.373, "energy_above_hull_meV_per_atom": 26, "cohesive_energy_eV_per_atom": 3.78, "band_gap_eV": 1.51, "gap_is_direct": false, "least_direct_gap_eV": 1.73, "density_g_per_cm3": 3.42, "volume_Å3_per_atom": 22.16, "magnetic_order": "none", "dimensions_of_bonding": 2, "is_polar": false, "nearest_neighbours_Å": {"Ge–S": 2.24}, "neighbours": {"Ge": "4 S at 2.24 Å [GeS₄ tetrahedron, angles 102 to 113°]", "S": "2 Ge at 2.24 Å (102° apart)"}, "shortest_distances_of_other_pairs_Å": {"Ge–Ge": 3.48}, "lowest_mixture_of_other_formulas": [{"formula": "Ge2S5", "space_group": "P-1", "share_of_atoms": 0.778, "formation_energy_eV_per_atom": -0.282, "structure_is_from": "the Materials Project"}, {"formula": "GeS", "space_group": "Pnma", "share_of_atoms": 0.222, "formation_energy_eV_per_atom": -0.28, "structure_is_from": "the Materials Project"}], "energy_above_that_mixture_meV_per_atom": -92}, "measured": ["Measured on GeS2 (phase not stated): band gap 3.4 eV.", "Measured on GeS2 (phase not stated): cohesive energy 3.63 eV per atom (heats of formation).", "Measured on GeS2 (orthorhombic, Fdd2): density 3.01 g/cm³.", "Measured on GeS2 (orthorhombic, Fdd2): density 2.94 g/cm³ (single crystal).", "Measured on GeS2 (phase not stated): formation enthalpy -125.4 kJ/mol (298 K).", "Measured on GeS2 (P21/c): formation enthalpy -125 kJ/mol (at 298 K, by fluorine bomb calorimetry).", "Measured on GeS2 (amorphous, glass): optical gap 3.2 eV (approximate).", "Measured on GeS2 (I-42d): volume 22.88 Å³/atom (diffraction)."], "structure": {"origin_choice": 2, "cell": {"a": 3.476, "c": 11.006}, "sites": [["Ge", "2a", 0.75, 0.25, 0.75], ["S", "4d", 0.25, 0.25, 0.1221]], "relaxed_in": "r²SCAN+rVV10", "before_relaxation": {"source": "a calculated one from the Materials Project", "space_group": "P4_2/nmc", "origin_choice": 2, "cell": {"a": 3.487, "c": 11.38}, "sites": [["Ge", "2a", 0.75, 0.25, 0.75], ["S", "4d", 0.25, 0.25, 0.1265]]}}, "notes_on_the_results": {"notes": ["Through its 4 S, Ge shares corners with 4 Ge (Ge–S–Ge 102°).", "The strongest bonds, judged by their lengths, form layers, and the shortest contact between those is S–S at 3.64 Å.", "The crystal lies 26 meV per atom above another structure of this formula, a measured one (COD 1528803) in space group I-42d, whose strongest bonds, judged by their lengths, form a three-dimensional network. That structure has a formation energy of −0.399 eV per atom and 23.5 Å³ per atom, and is listed with 6 atoms in its primitive cell. On its own mesh of k-points, that structure's gap is 2.9 eV in r²SCAN+rVV10.", "The relaxed crystal is itself among the listed phases, one from the Materials Project, and the Materials Project or the COD lists a sample in its space group.", "No moments survive from a start with parallel spins.", "The band gap is indirect, from a point near k = (0.42, 0, 0.25) to Γ. The least direct gap lies at Γ. Here k is in the reciprocal axes of the conventional cell."]}, "run_times": {"relaxation_and_ground_state": ["r²SCAN+rVV10 single point (6 atoms, 64 k-points, spin-polarised): 13 s on 4 vCPUs (Intel Xeon Platinum 8259CL).", "r²SCAN+rVV10 relaxation, 2 runs (6 atoms): 8 s (64 k-points, 7 steps) and 9 s (288 k-points, 4 steps) on 4 vCPUs (Intel Xeon 6975P-C).", "r²SCAN+rVV10 single point with band energies, 2 runs (6 atoms, 64 k-points): 4 s (bands at 21 k-points) and 5 s (bands at 67 k-points) on 4 vCPUs (AMD EPYC).", "Together these used 2.6 vCPU-minutes."]}}